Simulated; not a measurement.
{"formula": "GdPd", "space_group": "Cmcm", "property": "relaxed structure and ground state", "method": {"name": "LDA", "program": "dft", "in_general": "The crystal is relaxed with density functional theory in a plane-wave PAW code, using LDA, the local density approximation, with spin. DFT starts from a learned potential's guess (PET-MAD or PET-OMat) where that lies near the starting structure, and from the starting structure too where the guess goes far. A few collinear magnetic orders are tried wherever a moment survives, and the relaxation keeps the starting symmetry unless such an order lowers it. All this is at 0 K, for perfectly ordered crystals, without zero-point energy, spin–orbit coupling, a Hubbard U or long-range dispersion forces.", "caveats": ["Its PAW files were made for PBE, and in tests two programs' LDA formation energies typically differed by 0.01 eV per atom, and by 0.02 in oxides."]}, "values": {"volume_Å3_per_atom": 21.27, "density_g_per_cm3": 10.29, "formation_energy_eV_per_atom": -0.863, "band_gap_eV": 0.0, "magnetic_order": "antiferromagnetic", "net_spin_moment_μB_per_formula_unit": 0.0, "largest_atomic_spin_moment_μB": 6.94}, "structure": {"cell": {"a": 3.674, "b": 10.405, "c": 4.451}, "sites": [["Gd", "4c", 0, 0.1377, 0.25], ["Pd", "4c", 0, 0.4136, 0.25]], "relaxed_in": "LDA", "starting_structure": "a measured one from the Crystallography Open Database", "before_relaxation": {"space_group": "Cmcm", "cell": {"a": 3.736, "b": 10.55, "c": 4.548}, "sites": [["Gd", "4c", 0, 0.14, 0.25], ["Pd", "4c", 0, 0.415, 0.25]]}}, "measured": ["Measured at an unlisted temperature: a = 3.736 Å, b = 10.550 Å and c = 4.548 Å (Comptes Rendus Hebdomadaires des Seances de l'Academie des Sciences, Serie B 266, 1483, 1968; COD 1522695). The relaxed volume is 5.1% smaller. In the measured cell, the relaxed fractional coordinates put every atom within 0.03 Å of its measured place."], "notes_on_the_results": {"notes": ["Relaxed GdPd: space group Cmcm, 4 atoms in the primitive cell, 21.27 Å³ per atom, 10.29 g/cm³", "Neighbours: Gd has 7 Pd (1 at 2.87, 4 at 2.93 and 2 at 2.97 Å) and 8 Gd (2 at 3.63, 2 at 3.67 and 4 at 3.71 Å). Pd has 2 Pd at 2.86 Å and 7 Gd (1 at 2.87, 4 at 2.93 and 2 at 2.97 Å).", "Formation energy: −0.863 eV per atom, from hcp Gd (space group P6_3/mmc, antiferromagnetic in LDA, unlike the real metal) and fcc Pd (space group Fm-3m).", "Magnetism: antiferromagnetic, with no net moment. Spins are opposed in all of the Gd–Gd pairs at 3.63 Å and in all at 3.67 Å. The spins form (110) layers 0.9 to 2.5 Å apart, two up and two down. The moments within atomic spheres, whose radii are about 0.4 of each atom's shortest bond and so grow with it, are Gd ±6.94 μB.", "This is the lowest state found from nine collinear starts. On the structure relaxed from parallel spins, rougher runs with fewer k-points give the states these energies in meV per Gd, by the share of Gd–Gd pairs that are opposed: this order (all at 3.63 Å, all at 3.67 Å, half at 3.71 Å and half at 5.52 Å), −6.4; half at 3.63 Å, all at 3.67 Å, half at 3.71 Å and half at 5.52 Å, −4.5; half at 3.63 Å, none at 3.67 Å, half at 3.71 Å and all at 5.52 Å, −2.4; half at 3.63 Å, none at 3.67 Å, half at 3.71 Å and none at 5.52 Å, −1.7; parallel, 0. With the full k-points, and relaxed only where that promised a gain, this state lies 4.7 meV per Gd below parallel spins. This order promised next to none, so its structure is the one to which the parallel start relaxed. The list leaves out further states, from −0.8 up.", "Band gap (LDA): none, so it is a metal. The density of states at the Fermi level, averaged over about 0.1 eV, is 0.71 per eV per atom."]}, "run_times": {"this_calculation": ["LDA single point, 11 runs (spin-polarised): from 4 s (4 atoms, 120 k-points) to 16 s (8 atoms, 192 k-points, light settings) on 4 vCPUs (AMD EPYC), summing to 1.9 min.", "LDA single point (8 atoms, 1,280 k-points, spin-polarised): 20 s on 16 vCPUs (AMD EPYC).", "LDA relaxation (4 atoms, 420 k-points, spin-polarised, 6 steps): 19 s on 4 vCPUs (AMD EPYC).", "LDA relaxation, 2 runs (4 atoms, spin-polarised): 17 s (2,700 k-points, 5 steps) and 31 s (2,560 k-points, 6 steps) on 16 vCPUs (AMD EPYC).", "LDA single point with band energies (8 atoms, 1,280 k-points, bands at 388 k-points, spin-polarised): 41 s on 16 vCPUs (AMD EPYC).", "Together these used 38 vCPU-minutes."]}}